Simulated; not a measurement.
{"formula": "Sc2RhPt9", "space_group": "P4/mmm", "property": "magnetocrystalline anisotropy and orbital moments", "method": {"name": "r²SCAN with spin–orbit coupling, in the projected form, by second variation, summed by tetrahedra", "program": "dft", "known_error": "On 20 ferromagnetic metals in our tests, given their measured structures and orders, it had the measured easy direction for 16 and the anisotropy constant within a factor of two for 10, but another order can reverse its sign. r²SCAN has no unique form for spins that can tilt. On 60 random magnets with small cells, in the DFT code but with smearing, older PAW data and coarser k-meshes, the spin–orbit part in its multicollinear form, which we trust less, differed from the projected form's by a median of 21%, and had the other sign for 6. In the projected form, second variation came within 10% of self-consistent runs for 56 of the 58 of those that had both."}, "notes": ["With so heavy an element, second variation can be a third off a self-consistent result.", "The anisotropy is for 0 K, and includes the dipolar energy. We haven't tested the orbital moments against measurements.", "An element's sites are numbered as they come in the structure.", "The remaining notes are on the crystal's structure and ground state.", "The magnetic orders were compared without spin–orbit coupling, which is strong on Rh, and can change which is lowest.", "r²SCAN can give a metal moments that are too large, or that the real one lacks, and can choose the wrong order."], "structure": {"cell": {"a": 3.953, "c": 11.93}, "sites": [["Sc", "2g", 0, 0, 0.3327], ["Rh", "1a", 0, 0, 0], ["Pt", "1c", 0.5, 0.5, 0], ["Pt", "2e", 0, 0.5, 0.5], ["Pt", "2h", 0.5, 0.5, 0.3322], ["Pt", "4i", 0, 0.5, 0.1641]], "relaxed_in": "r²SCAN", "starting_structure": "a calculated one from the Alexandria database"}, "values": {"anisotropy_constant_MJ_per_m3": -4.0, "anisotropy_energy_meV_per_magnetic_atom": -4.6, "easy_plane_at_right_angles_to": "c", "direction_is_clear_of_the_k_point_error": true, "spin_magnetisation_T": 0.14, "orbital_moments_μB": {"spins along c": {"Rh": 0.018, "Pt1": 0.061, "Pt2": 0.009, "Pt3": 0.013, "Pt4": 0.058}, "spins along a": {"Rh": 0.101, "Pt1": 0.067, "Pt2": 0.01, "Pt3": 0.014, "Pt4": 0.045}}}, "ground_state": {"method": "r²SCAN", "program": "dft", "energy_above_hull_meV_per_atom": 28, "magnetic_order": "ferromagnetic"}, "notes_on_the_results": {"notes": ["Spin–orbit coupling is added to the collinear state by second variation. In r²SCAN the spin moments within atomic spheres are Rh 1.04, Pt1 0.25, Pt2 0.04, Pt3 0.07, Pt4 0.22 μB.", "The spins lie in the plane at right angles to c. Along c they cost 4.65 meV per magnetic atom more, so K = −4.00 MJ/m³, to within about 0.24 from the k-points and how they are summed.", "In meV per magnetic atom, the energy along a less that along c is made of −4.21 from spin–orbit coupling in second variation with smearing, −0.44 from removing the smearing and −0.01 from the dipolar fields between the atoms (without a sample's shape). Half the change in each element's spin–orbit energy is Sc −0.02, Rh −0.14, Pt −2.34. That splits what two elements cause together equally between them, and would add up to the first part if second order were exact. Here the shares add up to −2.51, which is far from it, so they are at best a rough guide to which element causes the anisotropy.", "Orbital moments are means over a site's atoms, projected on orthogonalised (Löwdin) atomic orbitals, in second variation, and positive where parallel to the atom's spin.", "The anisotropy field 2|K|/M would be 69.7 T, but no field, magnetic hardness or energy product is given as a value where μ₀M is under 0.2 T.", "The dipolar part is summed over the spin density of the run without spin–orbit coupling. It leaves out each atom's field on itself, taking an atom to be all the points that lie nearest to it.", "In its projected form, r²SCAN sees the spin density only along the direction that is being tested, so a tilt of the spins away from that direction has no exchange field.", "The finest k-mesh has 1,600 points. The directions' energies are summed on it by tetrahedra, which have no smearing but converge more slowly with the k-mesh. The density, the spin and orbital moments and the elements' shares have a Gaussian smearing of 0.1 eV. The PAW data and the cutoff, of 627 eV, are the defaults of the DFT code."]}, "run_times": {"this_property": ["r²SCAN single point (12 atoms, 200 k-points, spin-polarised): 46 s on 4 vCPUs (Intel Xeon).", "NumPy and SciPy, dipolar sum over the spin density: 10 s on 4 vCPUs (Intel Xeon).", "r²SCAN single point with force-theorem magnetic anisotropy, continued from the converged state (12 atoms, 200 k-points, 1,600-point k-mesh for the non-self-consistent bands, spin-polarised): 5.3 min on 4 vCPUs (Intel Xeon).", "Together these used 25 vCPU-minutes."]}}